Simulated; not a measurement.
{"formula": "RbTeF5", "space_group": "Pnma", "property": "electric field gradients and quadrupole couplings", "method": {"name": "r²SCAN", "program": "dft", "known_error": "In our tests on 74 crystals, 83 quadrupole couplings of various elements lay typically 10% from the measured ones, and within 25% four times in five, though small ones can be far off."}, "notes": ["The gradients are for atoms at rest. Vzz is the tensor's principal value of largest size. A coupling is the size of eQVzz/h, for the isotope's tabulated quadrupole moment Q (Stone, IAEA, INDC(NDS)-0833, 2021). A site's number counts its element's sites in the structure's order.", "Spin–orbit coupling is left out, which can move the gradients at and beside Te. In our tests it moved some heavy elements' by next to nothing, and Bi's in Bi₂Se₃ by over half.", "The remaining notes are on the crystal's structure and ground state.", "The gap of a halide in r²SCAN is typically 25 to 35% too narrow, by our tests."], "caution": "Some of these results are doubtful; see the notes after them.", "values": {"sites": {"Rb1": {"Vzz_1e21_V_per_m2": 0.5, "asymmetry": 0.85, "Vzz_axis": "at 68° to its shortest bond (to F)", "isotope": "87Rb", "quadrupole_coupling_size_MHz": 1.62, "highest_NQR_line_MHz": 0.902}, "Rb2": {"Vzz_1e21_V_per_m2": 0.76, "asymmetry": 0.18, "Vzz_axis": "at 78° to its shortest bond (to F)", "isotope": "87Rb", "quadrupole_coupling_size_MHz": 2.45, "highest_NQR_line_MHz": 1.23}, "Te1": {"Vzz_1e21_V_per_m2": -34.8, "asymmetry": 0.03}, "Te2": {"Vzz_1e21_V_per_m2": -40.2, "asymmetry": 0.01}, "F1": {"Vzz_1e21_V_per_m2": 18.2, "asymmetry": 0.04}, "F2": {"Vzz_1e21_V_per_m2": 17.3, "asymmetry": 0.03}, "F3": {"Vzz_1e21_V_per_m2": 12.0, "asymmetry": 0.21}, "F4": {"Vzz_1e21_V_per_m2": 12.4, "asymmetry": 0.16}, "F5": {"Vzz_1e21_V_per_m2": 12.1, "asymmetry": 0.13}, "F6": {"Vzz_1e21_V_per_m2": 11.8, "asymmetry": 0.11}}}, "structure": {"cell": {"a": 13.887, "b": 6.28, "c": 11.398}, "sites": [["Rb", "4c", 0.095, 0.25, 0.008], ["Rb", "4c", 0.4023, 0.25, 0.8399], ["Te", "4c", 0.2422, 0.25, 0.5357], ["Te", "4c", 0.4215, 0.25, 0.215], ["F", "4c", 0.0533, 0.25, 0.3295], ["F", "4c", 0.379, 0.25, 0.5128], ["F", "8d", 0.0249, 0.5226, 0.8191], ["F", "8d", 0.0805, 0.535, 0.5882], ["F", "8d", 0.2172, 0.5338, 0.1524], ["F", "8d", 0.2433, 0.5228, 0.9148]], "relaxed_in": "r²SCAN", "starting_structure": "a measured one from the Crystallography Open Database"}, "ground_state": {"method": "r²SCAN", "program": "dft", "energy_above_hull_meV_per_atom": 0, "magnetic_order": "none"}, "notes_on_the_results": {"notes": ["Where the asymmetry is near 1, Vzz's sign and axis say little."]}, "run_times": {"this_property": ["r²SCAN single point with electric field gradients (56 atoms, 54 k-points): 20 s on 16 vCPUs (AMD EPYC)."]}}